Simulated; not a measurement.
{"formula": "Na5InSe4", "space_group": "P2_1/m", "property": "relaxed structure and formation energy", "method": {"name": "r²SCAN+rVV10", "program": "dft"}, "notes": ["A learned potential took the relaxation's first steps, and DFT finished it. No distortion of lower symmetry was looked for, except any that an order of spins or orbitals brings, so the crystal may be unstable against one.", "The hull is built from a list of measured and predicted phases of these elements, in the same method. Most of those were relaxed by a learned potential and then loosely by DFT, which in a few left the potential's cell as it was.", "A label such as Na1 counts that element's sites, in the structure's order.", "The formation energy is relative to bcc Na, fcc In and trigonal Se.", "Our list of phases has no other structure of this formula, so none was compared.", "The gap in r²SCAN+rVV10 is typically 20 to 30% too narrow, by our tests."], "values": {"formation_energy_eV_per_atom": -1.179, "energy_above_hull_meV_per_atom": 0, "cohesive_energy_eV_per_atom": 3.09, "band_gap_eV": 1.99, "gap_is_direct": true, "least_direct_gap_eV": 1.99, "density_g_per_cm3": 3.53, "volume_Å3_per_atom": 25.66, "magnetic_order": "none", "dimensions_of_bonding": 3, "is_polar": false, "nearest_neighbours_Å": {"In–Se": 2.6, "Na–Se": 2.79}, "neighbours": {"Na1": "6 Se (2 at 2.98, 2 at 3.10 and 2 at 3.26 Å) [NaSe₆ octahedron, angles 83 to 97°]", "Na2": "6 Se (3 at 2.99, 2 at 3.24 and 1 at 3.62 Å), 5 Na (2 at 3.55, 1 at 3.60 and 2 at 3.65 Å) and 1 In at 3.61 Å [NaSe₆ octahedron, uneven bonds, angles 79 to 99°]", "Na3": "4 Se (1 at 2.79, 2 at 2.88 and 1 at 3.01 Å) [NaSe₄ tetrahedron, angles 95 to 117°]", "Na4": "4 Se (2 at 2.81, 1 at 2.85 and 1 at 2.98 Å) [NaSe₄ tetrahedron, angles 96 to 119°]", "In": "4 Se (1 at 2.60, 1 at 2.61 and 2 at 2.62 Å) [InSe₄ tetrahedron]", "Se1 and Se3": "1 In at 2.61 to 2.62 Å and 6 Na at 2.79 to 3.26 Å", "Se2": "1 In at 2.60 Å and 6 Na (5 at 2.81 to 3.01 and 1 at 3.62 Å)"}, "shortest_distances_of_other_pairs_Å": {"Na–Na": 3.38, "Na–In": 3.42}, "lowest_mixture_of_other_formulas": [{"formula": "Na7In3Se8", "space_group": "P-1", "share_of_atoms": 0.6, "formation_energy_eV_per_atom": -1.104, "structure_is_from": "the Materials Project"}, {"formula": "Na2Se", "space_group": "Fm-3m", "share_of_atoms": 0.4, "formation_energy_eV_per_atom": -1.253, "structure_is_from": "the Materials Project"}], "energy_above_that_mixture_meV_per_atom": -15}, "structure": {"cell": {"a": 6.956, "b": 9.152, "c": 8.061, "beta": 90.58}, "sites": [["Na", "2a", 0, 0, 0], ["Na", "2e", 0.0191, 0.25, 0.4811], ["Na", "2e", 0.3348, 0.25, 0.8373], ["Na", "4f", 0.3463, 0.5169, 0.3347], ["In", "2e", 0.6382, 0.25, 0.1739], ["Se", "2e", 0.2636, 0.25, 0.1779], ["Se", "2e", 0.7665, 0.25, 0.8721], ["Se", "4f", 0.2286, 0.5183, 0.6727]], "relaxed_in": "r²SCAN+rVV10", "before_relaxation": {"source": "a calculated one from the Open Quantum Materials Database", "space_group": "P2_1/m", "cell": {"a": 6.912, "b": 9.172, "c": 8.084, "beta": 90.63}, "sites": [["Na", "2a", 0, 0, 0], ["Na", "2e", 0.0206, 0.25, 0.486], ["Na", "2e", 0.3347, 0.25, 0.8378], ["Na", "4f", 0.346, 0.5167, 0.335], ["In", "2e", 0.6392, 0.25, 0.1743], ["Se", "2e", 0.2597, 0.25, 0.1778], ["Se", "2e", 0.7695, 0.25, 0.8712], ["Se", "4f", 0.2251, 0.5173, 0.6716]]}}, "notes_on_the_results": {"notes": ["Through its 6 Se, Na1 shares edges with 10 Na and 2 In, and corners with 10 Na (Na–Se–Na 122 to 165°) and 2 In. Through its 6 Se, Na2 shares edges with 11 Na and 1 In, and corners with 8 Na (Na–Se–Na 111 to 160°) and 4 In. Through their 4 Se, Na3 and Na4 each share edges with 5 Na and 1 In, and corners with 10 Na (Na–Se–Na 99 to 165°) and 2 In. Through its 4 Se, In shares edges with 6 Na, and corners with 12 Na.", "The relaxed crystal is itself among the listed phases, one built by analogy with a form of Na₅InS₄.", "No moments survive from a start with parallel spins.", "The band gap is direct, at Γ."], "on_the_method": {"known_error": "On compounds with a large volume per atom in our tests, it missed measured formation enthalpies by 0.06 eV per atom and volumes by 1.7% on average. Its competing phases and elements may have used any of our builds. Put on one zero, their energies agreed within 0.13 meV per atom in nine of ten, but about one magnetic run in fifty ended in another state."}}, "run_times": {"relaxation_and_ground_state": ["The learned potential PET-MAD, first guess at the structure, which DFT may not use (20 atoms): 15 s on 4 vCPUs (AMD EPYC).", "r²SCAN+rVV10 single point, 2 runs (20 atoms): 10 s (24 k-points, spin-polarised) and 21 s (72 k-points) on 16 vCPUs.", "r²SCAN+rVV10 relaxation (20 atoms, 24 k-points, 6 steps): 16 s on 16 vCPUs (Intel Xeon).", "r²SCAN+rVV10 single point with band energies, 2 runs (20 atoms, 24 k-points): 10 s (bands at 5 k-points) and 17 s (bands at 64 k-points) on 16 vCPUs (Intel Xeon).", "Together these used 21 vCPU-minutes."]}}